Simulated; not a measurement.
{"formula": "Sr2La3PaN6", "space_group": "C2/m", "property": "orbital make-up of the electronic states", "method": {"name": "r²SCAN, with Löwdin's projections of the states", "program": "our DFT code", "known_error": "In our tests on 61 crystals, our DFT code and VASP agreed within 0.05 eV on a centre and 1 point on a share nine times in ten, but another choice of orbitals often changes a share by 10 to 60% of itself, and typically moves a centre by 0.1 eV, or by 0.3 for an early metal's d and 0.7 for a metal's p."}, "notes": ["Our DFT code projects the states on free atoms' orbitals, made orthogonal by Löwdin's method, and our own script averages over energy, so counts and shares are approximate.", "A shell's centre is the mean energy of the middle 80% of its filled states, over all its element's atoms, and its marks are the means around their 10% and 90% points. Its count includes its share of the bonds, so a formally empty shell has one too.", "What a shell has below the lowest energy that is counted, as in the 2s bands of N, O and F, is left out, so its count can be short.", "Energies are from the valence-band top, and states are counted down to −12 eV. A shell may have gaps between its marks, so its centre is a mean and needn't be a level. Weight in a distant band can pull a mark far out, and the centre too.", "In reality the 5f states of Pa are much changed by spin–orbit coupling and by correlation, which are left out, so their figures are only a rough guide.", "The shares of the highest filled and the lowest empty state are means over any states that are degenerate with them. Those within 0.3 eV can differ, since a flatter band nearby can outweigh that state.", "The rest of the states lies in shells that aren't named, such as most elements' outer s, or in no orbital, as between the atoms. Most metals' empty p shells aren't projected on, so their neighbours' counts and shares take in part of that weight.", "The empty d shell of Sr is projected on for the shares, and not for the counts.", "The d shells of Sr, La and Pa are wide enough to take in part of the neighbours' states, so their weight in the filled states can be too high.", "The f shell of La is empty in the free atom, so its count is mixed in from other states, and its weight in the filled states depends much on the projection.", "The remaining notes are on the crystal's structure and ground state.", "Few compounds of Pa have been made, so a missing competing phase is likelier than usual.", "With spin–orbit coupling a gap in r²SCAN is usually too narrow, so it needn't be nearer the real one than the gap without."], "values": {"filled_shells": {"La 5d": {"electrons_per_atom": 1.6, "centre_eV": -1.69, "lower_mark_eV": -6.8, "upper_mark_eV": -0.6}, "La 4f": {"electrons_per_atom": 0.2, "centre_eV": -1.11, "lower_mark_eV": -4.9, "upper_mark_eV": -0.4}, "Pa 6d": {"electrons_per_atom": 2.2, "centre_eV": -2.07, "lower_mark_eV": -6.9, "upper_mark_eV": -1.0}, "Pa 5f": {"electrons_per_atom": 1.6, "centre_eV": -1.02, "lower_mark_eV": -4.1, "upper_mark_eV": -0.4}, "N 2p": {"electrons_per_atom": 4.1, "centre_eV": -1.31, "lower_mark_eV": -2.4, "upper_mark_eV": -0.4}}, "shares_within_0.3_eV_of_the_valence_band_top_percent": {"N 2p": 76, "La 5d": 5, "Pa 5f": 4, "Sr 4d": 4, "La 4f": 2, "Pa 6d": 1, "the rest": 9}, "shares_within_0.3_eV_of_the_conduction_band_bottom_percent": {"La 5d": 56, "Sr 4d": 23, "Pa 6d": 8, "N 2p": 6, "Pa 5f": 3, "La 4f": 2, "the rest": 2}, "shares_of_the_highest_filled_state_percent": {"N 2p": 83, "Pa 5f": 2, "Sr 4d": 1, "La 4f": 1, "La 5d": 1, "the rest": 12}, "shares_of_the_lowest_empty_state_percent": {"La 5d": 59, "Sr 4d": 25, "Pa 6d": 10, "N 2p": 4, "La 4f": 1, "the rest": 2}}, "structure": {"cell": {"a": 6.443, "b": 11.178, "c": 6.384, "beta": 109.58}, "sites": [["Sr", "4g", 0, 0.167, 0], ["La", "2c", 0, 0, 0.5], ["La", "4h", 0, 0.3379, 0.5], ["Pa", "2b", 0, 0.5, 0], ["N", "4i", 0.2902, 0, 0.2494], ["N", "8j", 0.2229, 0.3573, 0.2424]], "relaxed_in": "r²SCAN", "starting_structure": "a calculated one from the Alexandria database"}, "ground_state": {"method": "r²SCAN", "program": "our DFT code", "energy_above_hull_meV_per_atom": 13, "magnetic_order": "none"}, "notes_on_the_results": {"notes": ["The remaining notes are on the crystal's structure and ground state.", "At its size, the gap in r²SCAN is typically 20 to 40% too narrow, by our tests, and can be under half the real one."]}, "run_times": {"this_property": ["Our DFT code, r²SCAN single point with density of states, 2 runs (12 atoms, 100 k-points, 1,089-point k-mesh for the density of states): 49 to 92 s each on 16 vCPUs (Intel Xeon).", "Of these, the runs added for the analysis of the shells (methods run: r²SCAN) used 13 vCPU-minutes.", "Of these, the runs added for the analysis of the band edges (methods run: r²SCAN) used 25 vCPU-minutes.", "A calculation may also rest on runs that weren't added for it."]}}